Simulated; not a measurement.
{"formula": "V3Co3Pt2", "space_group": "Pmmm", "property": "magnetocrystalline anisotropy and orbital moments", "method": {"name": "r²SCAN with spin–orbit coupling, in the projected form, by second variation, summed by tetrahedra", "program": "dft", "known_error": "On 20 ferromagnetic metals in our tests, given their measured structures and orders, it had the measured easy direction for 16 and the anisotropy constant within a factor of two for 10, but another order can reverse its sign. r²SCAN has no unique form for spins that can tilt. On 60 random magnets with small cells, in the DFT code but with smearing, older PAW data and coarser k-meshes, the spin–orbit part in its multicollinear form, which we trust less, differed from the projected form's by a median of 21%, and had the other sign for 6. In the projected form, second variation came within 10% of self-consistent runs for 56 of the 58 of those that had both."}, "notes": ["The anisotropy field is 2K/M, the magnetic hardness is √(K/μ₀M²), and the bound on the energy product is for a coercivity as large as that field.", "With so heavy an element, second variation can be a third off a self-consistent result.", "The anisotropy is for 0 K, and includes the dipolar energy. We haven't tested the orbital moments against measurements.", "The remaining notes are on the crystal's structure and ground state.", "r²SCAN puts the magnetic metals Cr, Fe and Co too low in energy beside many of their compounds, so one that has been made can seem unstable, most of all where that element is among its competing phases.", "r²SCAN can give a metal moments that are too large, or that the real one lacks, and can choose the wrong order."], "structure": {"cell": {"a": 3.735, "b": 3.696, "c": 7.427}, "sites": [["V", "1a", 0, 0, 0], ["V", "2s", 0.5, 0, 0.2575], ["Co", "1c", 0, 0, 0.5], ["Co", "1f", 0.5, 0.5, 0], ["Co", "1h", 0.5, 0.5, 0.5], ["Pt", "2r", 0, 0.5, 0.2555]], "relaxed_in": "r²SCAN", "starting_structure": "a calculated one from the Alexandria database"}, "values": {"anisotropy_constant_MJ_per_m3": 1.13, "anisotropy_energy_meV_per_magnetic_atom": 0.12, "easy_axis": "c", "hard_axis": "a", "direction_is_clear_of_the_k_point_error": true, "anisotropy_field_T": 11, "magnetic_hardness_parameter": 4.51, "bound_on_the_energy_product_kJ_per_m3": 14, "spin_magnetisation_T": 0.26, "orbital_moments_μB": {"spins along c": {"V1": 0.019, "V2": -0.029, "Co1": 0.067, "Co2": 0.052, "Co3": 0.071}, "spins along b": {"V1": 0.001, "V2": -0.017, "Co1": 0.067, "Co2": 0.044, "Co3": 0.053}}}, "ground_state": {"method": "r²SCAN", "program": "dft", "energy_above_hull_meV_per_atom": 88, "magnetic_order": "ferrimagnetic"}, "notes_on_the_results": {"notes": ["In the calculated order, spins are opposed in all of the Co3–V2 pairs at 2.58 Å and in all of the Co1–V2 pairs at 2.59 Å. An element's sites are numbered as they come in the structure. The real crystal's pattern can be another.", "Spin–orbit coupling is added to the collinear state by second variation. In r²SCAN the spin moments within atomic spheres are V1 0.78, V2 −1.23, Co1 1.60, Co2 1.52, Co3 1.52 μB. The magnetic atoms are taken to be those of V1, V2, Co1, Co2 and Co3.", "The easiest direction is c. Spins along b cost 0.121 meV per magnetic atom more, and along a, the hardest, 0.238. The barrier between the first two is K = 1.13 MJ/m³, to within about 0.21 from the k-points and how they are summed.", "In meV per magnetic atom, the energy along b less that along c is made of +0.117 from spin–orbit coupling in second variation with smearing, +0.019 from removing the smearing and −0.015 from the dipolar fields between the atoms (without a sample's shape). Half the change in each element's spin–orbit energy is V −0.007, Co +0.001, Pt +0.105. That splits what two elements cause together equally between them, and would add up to the first part if second order were exact.", "Orbital moments are means over a site's atoms, projected on orthogonalised (Löwdin) atomic orbitals, in second variation, and positive where parallel to the atom's spin.", "The dipolar part is summed over the spin density of the run without spin–orbit coupling. It leaves out each atom's field on itself, taking an atom to be all the points that lie nearest to it.", "In its projected form, r²SCAN sees the spin density only along the direction that is being tested, so a tilt of the spins away from that direction has no exchange field.", "The finest k-mesh has 13,230 points. The directions' energies are summed on it by tetrahedra, which have no smearing but converge more slowly with the k-mesh. The density, the spin and orbital moments and the elements' shares have a Gaussian smearing of 0.1 eV. The PAW data and the cutoff, of 627 eV, are the defaults of the DFT code."]}, "run_times": {"this_property": ["r²SCAN single point (8 atoms, 490 k-points, spin-polarised): 2.7 min on 4 vCPUs (Intel Xeon).", "NumPy and SciPy, dipolar sum over the spin density: 10 s on 4 vCPUs (Intel Xeon).", "r²SCAN single point with force-theorem magnetic anisotropy, continued from the converged state, 2 runs (8 atoms, 490 k-points, spin-polarised): 25 min (3,920-point k-mesh for the non-self-consistent bands) and 33 min (13,230-point k-mesh for the non-self-consistent bands) on 4 vCPUs (Intel Xeon).", "Together these used 4.1 vCPU-hours."]}}